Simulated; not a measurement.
{"formula": "YCr0.75Mn0.25O3", "space_group": "Pnma", "property": "random alloy", "of": {"alloy": "YCr1-xMnxO3", "x": 0.25}, "method": {"name": "r²SCAN+U (U = 1 eV on Cr and 1.7 eV on Mn) on a special quasirandom cell of 80 atoms, at 0 K and without the entropy of mixing; the gap is HSE06's without spin–orbit coupling, from that cell's highest filled level to its lowest empty one", "program": "The DFT code, and icet 4.0 for the arrangement", "known_error": "In our tests on 44 magnetic insulators of 3d metals, HSE06 missed the measured gap, mostly an edge of absorption, by 0.7 eV on average, and was usually too wide."}, "notes": ["The gap is that of one small arrangement, whose outermost levels may lie on a few atoms, so it can differ in a larger cell.", "In our tests two codes' mixing energies differed by up to 1.3 meV per atom, which here would be 0.03 eV in the interaction parameter.", "HSE06 can hold up the moments of an open d shell, and open a false gap in a compound that is really a metal, or make a real gap far too wide.", "r²SCAN+U can choose the wrong magnetic order for an end member, or give one to a crystal that really has none.", "The cell holds only 4 Mn atoms, so it is a rough stand-in for a random alloy.", "The distances are means over each shared site's 6 nearest atoms.", "The formation energy is relative to hcp Y (ferromagnetic in r²SCAN, unlike the real metal; the moments lower that metal by about 40 meV per Y atom), Cr's fitted energy, Mn's fitted energy and O₂'s fitted energy."], "structure": {"cell": {"a": 5.59, "b": 7.522, "c": 5.248}, "sites": [["Y", "4c", 0.0709, 0.25, 0.4817], [{"Cr": 0.75, "Mn": 0.25}, "4a", 0, 0, 0], ["O", "4c", 0.4637, 0.25, 0.608], ["O", "8d", 0.193, 0.5547, 0.6951]], "relaxed_in": "r²SCAN+U", "starting_structure": "one between the relaxed YCrO3 and YMnO3, both begun in the structure of YCrO3, which is a calculated one from the Materials Project"}, "values": {"band_gap_eV": 2.79, "mixing_energy_meV_per_atom": 11.0, "interaction_parameter_eV_per_shared_site": 0.294, "formation_energy_eV_per_atom": -3.169, "net_spin_moment_μB_per_atom": 0.0, "mean_sizes_of_spin_moments_in_atomic_spheres_μB": {"Cr": 2.36, "Mn": 3.25}, "density_g_per_cm3": 5.71, "volume_Å3_per_atom": 11.03, "volume_above_vegards_law_percent": -0.3, "mean_nearest_neighbour_distances_Å": {"Cr–O": 1.99, "Mn–O": 2.01}}, "ground_state": {"method": "r²SCAN+U", "program": "dft", "energy_above_hull_meV_per_atom": 13}, "notes_on_the_results": {"notes": ["The cell's spins were started in the antiferromagnetic order that was found for YCrO3, with its ions' orbitals filled as in the end members. Another cell, which was started in YMnO3's order, gave a mixing energy of 12.4 meV per atom, at x = 0.25. No other start was tried, so a lower state may exist, and a real alloy's spins may be disordered. The mixing energy is taken from each end member's own lowest state, which for YMnO3 is ferromagnetic.", "The structure is the supercell's average, in YCrO3's symmetry, and the atoms lie up to 0.15 Å from its sites. A learned potential took the relaxation's first steps, and DFT finished it."]}, "run_times": {"this_property": ["r²SCAN+U single point, 10 runs (20 atoms): from 11 s (54 k-points, light settings) to 18 s (54 k-points, spin-polarised) on 4 vCPUs (AMD EPYC), summing to 2.6 min.", "r²SCAN+U single point, 15 runs (spin-polarised): from 9 s (40 atoms, 3×3×3 k-mesh, light settings) to 24 s (40 atoms, 24 k-points, light settings) on 16 vCPUs, summing to 4.0 min.", "r²SCAN+U relaxation, 2 runs (20 atoms, 54 k-points, spin-polarised, 5 steps): 11 to 12 s each on 16 vCPUs (AMD EPYC).", "r²SCAN+U single point with band energies, 2 runs (20 atoms, 200 k-points, spin-polarised): 21 s (bands at 51 k-points) and 24 s (bands at 101 k-points) on 16 vCPUs (AMD EPYC).", "The learned potential PET-OMat, first guess at the structure, which DFT may not use (20 atoms): 12 s on 4 vCPUs (Intel Xeon).", "r²SCAN+U single point, 14 runs (20 atoms, spin-polarised): from 10 s (24 k-points, light settings) to 27 s (96 k-points, light settings) on 4 vCPUs, summing to 4.9 min.", "r²SCAN+U single point, 26 runs (spin-polarised): from 10 s (20 atoms, 90 k-points, light settings) to 6.3 min (80 atoms, 48 k-points) on 16 vCPUs (AMD EPYC), summing to 20 min.", "r²SCAN+U search for the lowest filling of the orbitals, 3 runs (20 atoms, 18 k-points, spin-polarised, light settings): 14 s to 2.5 min each on 4 vCPUs (Intel Xeon), summing to 3.0 min.", "r²SCAN+U relaxation, 7 runs (spin-polarised): from 19 s (20 atoms, 90 k-points, 6 steps) to 5.7 min (80 atoms, 3×3×3 k-mesh, 6 steps) on 16 vCPUs (AMD EPYC), summing to 14 min.", "r²SCAN+U single point with band energies, 5 runs (spin-polarised): from 17 s (20 atoms, 192 k-points, bands at 15 k-points) to 6.3 min (80 atoms, 48 k-points, bands at 37 k-points) on 16 vCPUs (AMD EPYC), summing to 13 min.", "The learned potential PET-OMat, relaxations of the shaken end members, with the choice of their supercell (80 atoms): 29 s on 4 vCPUs (Intel Xeon).", "icet and the learned potential PET-OMat, search for a special quasirandom structure, and its relaxation to start DFT from (80 atoms): 27 s on 4 vCPUs (Intel Xeon).", "HSE06 single point with band energies (80 atoms, 8 k-points, bands at 1 k-point, spin-polarised): 5.1 min on 32 vCPUs (Intel Xeon).", "Together these used 17 vCPU-hours.", "Its runs, timed or not, include those on its pure end members."]}}